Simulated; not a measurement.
{"formula": "CdCl2", "space_group": "R-3m", "property": "relaxed structure and ground state", "method": {"name": "rVV10", "program": "VASP 6.6.1", "in_general": "The crystal is relaxed with density functional theory in VASP, a plane-wave PAW code, using rVV10, a nonlocal van der Waals functional, with spin. DFT starts from a learned potential's guess (PET-MAD or PET-OMat) where that lies near the starting structure, and from the starting structure too where the guess goes far. A few collinear magnetic orders are tried wherever a moment survives, and the relaxation keeps the starting symmetry unless such an order lowers it. All this is at 0 K, for perfectly ordered crystals, without zero-point energy, spin–orbit coupling or a Hubbard U. VASP gives the energies, forces and stresses, and our own optimiser moves the atoms and the cell, with the stress corrected for the finite cutoff."}, "values": {"volume_Å3_per_atom": 25.22, "density_g_per_cm3": 4.02, "formation_energy_eV_per_atom": -1.278, "band_gap_eV": 3.04, "least_direct_gap_eV": 3.2, "magnetic_order": "none"}, "structure": {"cell": {"a": 3.894, "c": 17.291}, "sites": [["Cd", "3a", 0, 0, 0], ["Cl", "6c", 0, 0, 0.2491]], "relaxed_in": "rVV10", "starting_structure": "a measured one from the Crystallography Open Database", "before_relaxation": {"space_group": "R-3m", "cell": {"a": 3.853, "c": 17.458}, "sites": [["Cd", "3a", 0, 0, 0], ["Cl", "6c", 0, 0, 0.25]]}}, "measured": ["Measured at an unlisted temperature: a = 3.853 Å and c = 17.458 Å (Zeitschrift für Kristallographie 74, 546, 1930; COD 1011332). Cells that old were often given in kX units, and so may be 0.2% too short. The relaxed volume is 1.2% larger. In the measured cell, the relaxed fractional coordinates put every atom within 0.02 Å of its measured place."], "notes_on_the_results": {"notes": ["Relaxed CdCl₂: space group R-3m, 3 atoms in the primitive cell, 25.22 Å³ per atom, 4.02 g/cm³", "Neighbours: Cd has 6 Cl at 2.68 Å [CdCl₆ octahedron, angles 87 to 93°]. Cl has 3 Cd at 2.68 Å. The shortest Cd–Cd distance is 3.89 Å.", "The strongest bonds, judged by their lengths, form layers, and the shortest contact between those is Cl–Cl at 3.63 Å.", "Formation energy: −1.278 eV per atom, from hcp Cd (space group P6_3/mmc) and Cl₂ molecules.", "Magnetism: no moments survive from a start with parallel spins.", "Band gap (rVV10): 3.04 eV, indirect, from the zone-boundary point k = (0, 0.5, 1) to Γ. The least direct gap is 3.20 eV, at Γ. Here k is in the reciprocal axes of the conventional cell."]}, "run_times": {"this_calculation": ["VASP, rVV10 single point (3 atoms, 64 k-points, spin-polarised, light settings): 21 s on 16 vCPUs (Intel Xeon).", "The learned potential PET-OMat, finite-difference Hessian to precondition DFT's relaxation, 3 runs (3 atoms): 8 to 10 s each on 4 vCPUs (Intel Xeon), summing to 27 s.", "VASP, rVV10 relaxation, 3 runs (3 atoms): from 41 s (108 k-points, 3 steps) to 47 s (256 k-points, 3 steps) on 16 vCPUs, summing to 2.2 min.", "VASP, rVV10 single point with band energies (3 atoms, 196 k-points, bands at 115 k-points): 26 s on 16 vCPUs (Intel Xeon).", "Together these used 50 vCPU-minutes."]}}